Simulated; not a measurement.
{"formula": "C16H13BrN4O4S", "space_group": "P-1", "property": "orbital make-up of the electronic states", "method": {"name": "r²SCAN+rVV10, with Löwdin's projections of the states", "program": "our DFT code", "known_error": "In our tests on 61 crystals, our DFT code and VASP agreed within 0.05 eV on a centre and 1 point on a share nine times in ten, but another choice of orbitals often changes a share by 10 to 60% of itself, and typically moves a centre by 0.1 eV, or by 0.3 for an early metal's d and 0.7 for a metal's p."}, "notes": ["Our DFT code projects the states on free atoms' orbitals, made orthogonal by Löwdin's method, and our own script averages over energy, so counts and shares are approximate.", "A shell's centre is the mean energy of the middle 80% of its filled states, over all its element's atoms, and its marks are the means around their 10% and 90% points. Its count includes its share of the bonds, so a formally empty shell has one too.", "What a shell has below the lowest energy that is counted, as in the 2s bands of N, O and F, is left out, so its count can be short.", "Energies are from the valence-band top, and states are counted down to −12 eV. A shell may have gaps between its marks, so its centre is a mean and needn't be a level. Weight in a distant band can pull a mark far out, and the centre too.", "The shares of the highest filled and the lowest empty state are means over any states that are degenerate with them. Those within 0.3 eV can differ, since a flatter band nearby can outweigh that state.", "The rest of the states lies in shells that aren't named, such as most elements' outer s, or in no orbital, as between the atoms.", "These states are calculated without spin–orbit coupling, which would split Br 4p."], "caution": "The crystal's structure or ground state is in some doubt; see the notes after the results.", "values": {"filled_shells": {"C 2p": {"electrons_per_atom": 2.8, "centre_eV": -5.31, "lower_mark_eV": -9.7, "upper_mark_eV": -1.5}, "H 1s": {"electrons_per_atom": 0.7, "centre_eV": -5.98, "lower_mark_eV": -9.8, "upper_mark_eV": -3.2}, "O 2p": {"electrons_per_atom": 4.6, "centre_eV": -3.97, "lower_mark_eV": -8.3, "upper_mark_eV": -1.9}, "N 2p": {"electrons_per_atom": 3.0, "centre_eV": -5.02, "lower_mark_eV": -9.3, "upper_mark_eV": -0.4}, "S 3p": {"electrons_per_atom": 1.5, "centre_eV": -7.47, "lower_mark_eV": -9.7, "upper_mark_eV": -4.5}, "Br 4p": {"electrons_per_atom": 5.0, "centre_eV": -2.56, "lower_mark_eV": -5.7, "upper_mark_eV": -1.2}}, "shares_within_0.3_eV_of_the_valence_band_top_percent": {"C 2p": 47, "N 2p": 32, "Br 4p": 11, "H 1s": 3, "O 2p": 3, "the rest": 3}, "shares_within_0.3_eV_of_the_conduction_band_bottom_percent": {"C 2p": 46, "O 2p": 28, "N 2p": 23, "H 1s": 1, "the rest": 2}, "shares_of_the_highest_filled_state_percent": {"C 2p": 51, "N 2p": 33, "Br 4p": 8, "H 1s": 3, "O 2p": 3, "the rest": 2}, "shares_of_the_lowest_empty_state_percent": {"C 2p": 42, "O 2p": 32, "N 2p": 23, "H 1s": 1, "the rest": 3}}, "structure": {"cell": {"a": 7.945, "b": 8.944, "c": 12.615, "alpha": 87, "beta": 71.46, "gamma": 74.21}, "sites": [["C", "2i", 0.0793, 0.4817, 0.2573], ["C", "2i", 0.1102, 0.4569, 0.1439], ["C", "2i", 0.1146, 0.6073, 0.296], ["C", "2i", 0.1745, 0.563, 0.0689], ["C", "2i", 0.1792, 0.7159, 0.2211], ["C", "2i", 0.2077, 0.6938, 0.1056], ["C", "2i", 0.2201, 0.8456, 0.264], ["C", "2i", 0.2349, 0.9741, 0.5061], ["C", "2i", 0.2612, 0.0763, 0.6734], ["C", "2i", 0.2796, 0.0904, 0.5595], ["C", "2i", 0.3013, 0.1831, 0.7302], ["C", "2i", 0.2941, 0.961, 0.1847], ["C", "2i", 0.342, 0.2134, 0.5016], ["C", "2i", 0.3644, 0.3027, 0.6704], ["C", "2i", 0.3559, 0.7541, 0.9084], ["C", "2i", 0.3854, 0.3195, 0.5569], ["H", "2i", 0.0846, 0.3566, 0.1138], ["H", "2i", 0.0935, 0.6248, 0.3839], ["H", "2i", 0.2004, 0.5427, 0.9807], ["H", "2i", 0.1933, 0.8801, 0.5574], ["H", "2i", 0.2109, 0.9825, 0.7184], ["H", "2i", 0.2543, 0.0743, 0.2273], ["H", "2i", 0.282, 0.1754, 0.8189], ["H", "2i", 0.2542, 0.7421, 0.8706], ["H", "2i", 0.3576, 0.2238, 0.4133], ["H", "2i", 0.4181, 0.8443, 0.8662], ["H", "2i", 0.4348, 0.4136, 0.5128], ["H", "2i", 0.4441, 0.9216, 0.1486], ["H", "2i", 0.4621, 0.6444, 0.8991], ["O", "2i", 0.0094, 0.039, 0.1154], ["O", "2i", 0.3038, 0.0683, 0.9846], ["O", "2i", 0.3969, 0.393, 0.8284], ["O", "2i", 0.4667, 0.5195, 0.6767], ["N", "2i", 0.1973, 0.8545, 0.3703], ["N", "2i", 0.245, 0.9775, 0.4022], ["N", "2i", 0.2731, 0.7985, 0.0274], ["N", "2i", 0.4122, 0.4128, 0.7288], ["S", "2i", 0.207, 0.983, 0.0712], ["Br", "2i", 0.0138, 0.6601, 0.6379]], "relaxed_in": "r²SCAN+rVV10", "starting_structure": "a measured one from the Crystallography Open Database"}, "ground_state": {"method": "r²SCAN+rVV10", "program": "our DFT code", "energy_above_hull_meV_per_atom": 392, "magnetic_order": "none"}, "notes_on_the_results": {"notes": ["The remaining notes are on the crystal's structure and ground state.", "Its volume ends 6% smaller than in the measured structure from which it began. The calculation leaves out thermal and zero-point expansion.", "In our tests on crystals of molecules, so narrow a gap in r²SCAN+rVV10 was typically 25 to 40% narrower than HSE06's, which may itself be too narrow."]}, "run_times": {"this_property": ["Our DFT code, r²SCAN+rVV10 single point with density of states (78 atoms, 36 k-points, 280-point k-mesh for the density of states): 8.2 min on 16 vCPUs (Intel Xeon)."]}}